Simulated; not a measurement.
{"formula": "GdAgGe", "space_group": "P-62m", "property": "sound speeds, the Debye temperature, and rough estimates of the thermal conductivity", "method": {"name": "Christoffel's equation for sound, starting from the crystal as relaxed in BEEF-vdW", "program": "VASP 6.6.1", "run_in": "BEEF-vdW", "by_quantity": ["Debye temperature, longitudinal speed of sound, transverse speed of sound: BEEF-vdW, from the elastic constants"], "in_general": "The elastic constants, from strained cells in the ground state's own method, give the speeds and the Debye temperature. Cahill's model gives the conductivity of a glass, and Slack's formula a rough one for the crystal, with no scattering calculated and the anharmonicity guessed from Poisson's ratio. In our test on 51 measured crystals, with r²SCAN's elastic constants, Slack's was typically off by a factor of 2.6, either way. The ground state's own program gives the stresses. Our own scripts fit the elastic constants to them, and apply the published formulas."}, "values": {"longitudinal_sound_speed_of_a_polycrystal_in_km/s": 3.93, "shear_sound_speed_of_a_polycrystal_in_km/s": 2.28, "Debye_mean_of_the_sound_speeds_in_km/s": 2.52, "highest_sound_speed_in_any_direction_in_km/s": 4.1, "lowest_sound_speed_in_any_direction_in_km/s": 2.03, "acoustic_impedance_of_a_polycrystal_in_MRayl": 33.4, "Debye_temperature_from_the_elastic_constants_in_K": 268, "least_lattice_thermal_conductivity_at_300_K_by_Cahill's_model_in_W/(m_K)": 0.57, "lattice_thermal_conductivity_at_300_K_by_Slack's_formula_in_W/(m_K)": null}, "structure": {"cell": {"a": 7.306, "c": 4.282}, "sites": [["Gd", "3f", 0.4148, 0, 0], ["Ag", "3g", 0.7492, 0, 0.5], ["Ge", "1a", 0, 0, 0], ["Ge", "2d", "1/3", "2/3", 0.5]], "relaxed_in": "BEEF-vdW", "starting_structure": "a measured one from the Crystallography Open Database"}, "notes_on_the_results": {"notes": ["Sound, from the elastic constants by VASP's BEEF-vdW: in a polycrystal 3.93 km/s lengthwise and 2.28 in shear, from a bulk modulus of 72.4 GPa, a shear modulus of 44.3 GPa and a density of 8.50 g/cm³. Its acoustic impedance is 33.4 MRayl.", "The three waves' speeds in km/s are 3.77, 2.55 and 2.21 along a; 3.82, 2.55 and 2.55 along c. Over all directions they range from 2.03 to 4.10.", "Debye temperature: 268 K, from a mean speed of 2.52 km/s, which is over the single crystal's directions and weights the slowest waves most.", "Cahill's model gives 0.57 W/(m K) at 300 K for the conductivity that its lattice would have as a glass, which is roughly the least that it could have.", "In BEEF-vdW it is a metal, whose electrons carry and scatter heat, so Slack's estimate is left out."]}, "run_times": {"this_calculation": ["The learned potential PET-OMat, finite-difference Hessian to precondition DFT's relaxation, 5 runs (9 atoms): 7 to 10 s each on 4 vCPUs (Intel Xeon), summing to 42 s.", "VASP, BEEF-vdW relaxation in a fixed cell for the elastic constants, 5 runs (9 atoms, 896 k-points, spin-polarised): from 16 min (2 steps) to 3.5 h (3 steps) on 16 vCPUs, summing to 7.0 h.", "Together these used 112 vCPU-hours."]}}